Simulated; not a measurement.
{"formula": "MgIn2TiO6", "space_group": "R3", "property": "electronic permittivity and Born charges", "method": {"name": "HSE06 perturbation theory, with the ions held, on the structure from r²SCAN", "program": "dft", "known_error": "In our tests of HSE06 on 19 crystals without moments, the electronic permittivity was typically 2% from the measured one, and at worst 35% too low."}, "notes": ["The indices and the reflectance, at normal incidence, hold well below the gap and above the vibrations, and the polarisability is by Clausius and Mossotti's relation. A single permittivity is a mean over directions, and the single index and the reflectance follow from the mean electronic permittivity. The principal indices are listed lowest first, and the birefringence is their spread.", "Tensors have x along a and y in the plane of a and b, and a Born tensor is that of the atom at its site's listed position, with a row for each direction of the field. An element's sites are numbered in the structure's order.", "The structure's stability wasn't tested in HSE06.", "The remaining notes are on the crystal's structure and ground state.", "In a wide-gap oxide of Ti, V, Nb, Ta, Mo or W, the gap in r²SCAN is typically 0 to 15% below the measured edge of absorption, by our tests."], "structure": {"cell": {"a": 5.292, "c": 14.084}, "sites": [["Mg", "3a", 0, 0, 0], ["In", "3a", 0, 0, 0.2188], ["In", "3a", 0, 0, 0.7144], ["Ti", "3a", 0, 0, 0.502], ["O", "9b", 0.0045, 0.3776, 0.772], ["O", "9b", 0.0237, 0.7215, 0.6011]], "relaxed_in": "r²SCAN", "starting_structure": "a calculated one from the Alexandria database"}, "values": {"electronic_permittivity": 4.24, "refractive_index": 2.06, "principal_refractive_indices": [2.007, 2.085, 2.085], "birefringence": 0.078, "reflectance_below_the_gap": 0.12, "electronic_polarisability_Å3_per_formula_unit": 14.1, "electronic_permittivity_tensor": [[4.35, 0, 0], [0, 4.35, 0], [0, 0, 4.03]], "born_charges_e": [{"site": "Mg", "mean": 2.36, "tensor": [[2.34, 0.18, 0], [-0.18, 2.34, 0], [0, 0, 2.39]]}, {"site": "In1", "mean": 3.33, "tensor": [[3.66, -0.21, 0], [0.21, 3.66, 0], [0, 0, 2.69]]}, {"site": "In2", "mean": 3.52, "tensor": [[3.32, -0.16, 0], [0.16, 3.32, 0], [0, 0, 3.92]]}, {"site": "Ti", "mean": 5.04, "tensor": [[5.29, 0.48, 0], [-0.48, 5.29, 0], [0, 0, 4.54]]}, {"site": "O1", "mean": -2.47, "tensor": [[-3.34, -0.13, 0.82], [-0.01, -1.92, -0.24], [0.92, -0.33, -2.16]]}, {"site": "O2", "mean": -2.28, "tensor": [[-1.89, 0.23, -0.38], [0.3, -2.59, 0.17], [-0.42, 0.08, -2.35]]}]}, "ground_state": {"method": "r²SCAN", "program": "dft", "energy_above_hull_meV_per_atom": 54, "magnetic_order": "none"}, "run_times": {"this_property": ["HSE06 single point (10 atoms, 25 k-points): 6 s on 16 vCPUs (AMD EPYC).", "HSE06 DFPT permittivity and Born charges with their ground state (10 atoms, 25 k-points, further k-points of its own for the field's response): 24 s on 16 vCPUs (Intel Xeon).", "Together these used 8.0 vCPU-minutes."]}}